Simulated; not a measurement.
{"formula": "Zn3BeSe4", "space_group": "P-43m", "property": "Bader charges", "method": {"name": "r²SCAN, with Bader's analysis of the density", "program": "our DFT code", "known_error": "In our tests on over 100 crystals, our DFT code's and VASP's mean charges of an element differed by 0.01 e in the median, and by about 0.3 e at most, in perchlorates, where our DFT code's match a calculation with all the electrons."}, "notes": ["A Bader charge is not an oxidation state: in a salt it's usually smaller, and in an alloy it also counts how the atoms share the space.", "Our own script averages the atoms' charges, and gives any maximum of the density on a bond between two like atoms of a non-metal or metalloid to those atoms.", "The remaining notes are on the crystal's structure and ground state.", "The gap in r²SCAN is typically 20 to 30% too narrow, by our tests."], "values": {"mean_charges_e": {"Zn": 0.83, "Be": 1.64, "Se": -1.03}, "mean_basin_volumes_Å3": {"Zn": 14.4, "Be": 2.5, "Se": 31.1}}, "structure": {"cell": {"a": 5.54}, "sites": [["Zn", "3c", 0, 0.5, 0.5], ["Be", "1a", 0, 0, 0], ["Se", "4e", 0.2367, 0.2367, 0.2367]], "relaxed_in": "r²SCAN", "starting_structure": "a calculated one, made by putting other elements into a structure from the Materials Project or the Crystallography Open Database and relaxing it with the learned potential PET-OMat"}, "ground_state": {"method": "r²SCAN", "program": "our DFT code", "energy_above_hull_meV_per_atom": 17, "magnetic_order": "none"}, "run_times": {"this_property": ["Our DFT code, r²SCAN single point with Bader charges (8 atoms, 256 k-points): 14 s on 4 vCPUs (AMD EPYC)."]}}